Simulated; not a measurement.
{"formula": "ScNiC2", "space_group": "P4/nmm", "property": "surface energy and work function", "of": {"face": "(0 0 1)", "termination": "ScC, with C at 1.33 Å beneath it as cut"}, "method": {"name": "r²SCAN on a slab", "program": "dft", "known_error": "In our r²SCAN tests, work functions were 0.2 eV too low on average and up to 0.7 (37 faces of 16 crystals), and five elements' mean surface energies within 21% of measurement; compounds' are untested."}, "notes": ["The surface stress is rough: in our test on one face of a metal, it went from 0.8 to 1.9 N/m with the mesh and the thickness.", "The cut breaks 35.7 Sc–Sc (3.29 Å) and 17.9 Sc–C (2.20 Å) bonds per nm², for the two new faces together.", "The slab is bare and stoichiometric. A learned potential (PET-OMat) chose its cut and starting positions, from which r²SCAN relaxed it. A reconstruction may have been missed, and no other thickness was tried.", "The remaining notes are on the crystal's structure and ground state.", "A real form can lie above another if it is made at high pressure or temperature. DFT can also misrank two forms, as r²SCAN puts rutile above anatase, and hcp Co above bcc."], "caution": "The crystal's structure or ground state is in some doubt; see the notes after the results.", "structure": {"origin_choice": 2, "cell": {"a": 3.347, "c": 7.257}, "sites": [["Sc", "2c", 0.25, 0.25, 0.3429], ["Ni", "2a", 0.75, 0.25, 0], ["C", "2c", 0.25, 0.25, 0.6466], ["C", "2c", 0.25, 0.25, 0.8355]], "relaxed_in": "r²SCAN", "starting_structure": "a calculated one from the Materials Project", "slab": {"atoms": 16, "thickness_A": 14.5, "surface_cell": {"a": 3.35, "b": 3.35, "gamma": 90.0}}}, "values": {"surface_energy_J_per_m2": 1.75, "work_function_eV": 3.53, "tensile_surface_stress_averaged_over_directions_N_per_m": 3.9, "outer_atoms_move_out_from_slab_middle_A": {"Sc": -0.11, "C": 0.04}}, "ground_state": {"method": "r²SCAN", "program": "dft", "energy_above_hull_meV_per_atom": 19, "magnetic_order": "none"}, "notes_on_the_results": {"notes": ["The remaining notes are on the crystal's structure and ground state.", "The crystal lies 19 meV per atom above another structure of this formula, one built by analogy with a form of LuNiC₂, in space group Amm2."]}, "run_times": {"this_property": ["The learned potential PET-OMat, first guess at the structure, which DFT may not use (8 atoms): 9 s on 4 vCPUs (AMD EPYC).", "The learned potential PET-OMat, screening and relaxations of candidate slabs, 3 runs (at most 112 atoms): from 35 s (1 face) to 6.5 min (13 faces) on 16 vCPUs, summing to 8.0 min.", "r²SCAN relaxation in a fixed cell, 3 runs (cell with vacuum): from 10 s (16 atoms, 121 k-points, 5 steps) to 49 s (40 atoms, 64 k-points, 6 steps) on 16 vCPUs (AMD EPYC), summing to 87 s.", "r²SCAN single point, 2 runs (cell with vacuum): 44 s (32 atoms, 136 k-points) and 59 s (40 atoms, 84 k-points) on 16 vCPUs (AMD EPYC).", "r²SCAN single point, 4 runs: from 16 s (8 atoms, 2,601 k-points) to 70 s (8 atoms, 2,436 k-points) on 4 vCPUs (AMD EPYC), summing to 2.3 min.", "Together these used 3.1 vCPU-hours.", "These runs were for 3 cuts of its faces together."]}}